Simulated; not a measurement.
{"formula": "CaAu10Zn2", "space_group": "Fmmm", "property": "electric field gradients and quadrupole couplings", "method": {"name": "r²SCAN", "program": "dft", "known_error": "These runs use's own PAW data, which differ from the ground state's."}, "notes": ["The gradients are for atoms at rest. Vzz is the tensor's principal value of largest size. A coupling is the size of eQVzz/h, for the isotope's tabulated quadrupole moment Q (Stone, IAEA, INDC(NDS)-0833, 2021). A site's number counts its element's sites in the structure's order.", "Spin–orbit coupling is left out, which can move the gradients at and beside Au. In our tests it moved some heavy elements' by next to nothing, and Bi's in Bi₂Se₃ by over half."], "caution": "Some of these results are doubtful; see the notes after them.", "structure": {"cell": {"a": 5.482, "b": 13.308, "c": 13.083}, "sites": [["Ca", "4a", 0, 0, 0], ["Au", "8e", 0.25, 0.25, 0], ["Au", "16m", 0, 0.1046, 0.3881], ["Au", "16m", 0, 0.1622, 0.1757], ["Zn", "8d", 0.25, 0, 0.25]], "relaxed_in": "r²SCAN", "starting_structure": "a calculated one from the Alexandria database"}, "values": {"sites": {"Ca": {"Vzz_1e21_V_per_m2": 0.51, "asymmetry": 0.15, "isotope": "43Ca", "quadrupole_coupling_size_MHz": 0.506, "highest_NQR_line_MHz": 0.108}, "Au1": {"Vzz_1e21_V_per_m2": -18.4, "asymmetry": 0.46, "Vzz_axis": "at 23° to its shortest bond (to Au)", "isotope": "197Au", "quadrupole_coupling_size_MHz": 244, "highest_NQR_line_MHz": 126}, "Au2": {"Vzz_1e21_V_per_m2": -16.4, "asymmetry": 0.03, "Vzz_axis": "at 33° to its shortest bond (to Zn)", "isotope": "197Au", "quadrupole_coupling_size_MHz": 216, "highest_NQR_line_MHz": 108}, "Au3": {"Vzz_1e21_V_per_m2": 14.5, "asymmetry": 0.61, "Vzz_axis": "towards a neighbouring Au", "isotope": "197Au", "quadrupole_coupling_size_MHz": 191, "highest_NQR_line_MHz": 101}, "Zn": {"Vzz_1e21_V_per_m2": 4.4, "asymmetry": 0.33, "isotope": "67Zn", "quadrupole_coupling_size_MHz": 13.0, "highest_NQR_line_MHz": 3.81}}}, "ground_state": {"method": "r²SCAN", "program": "dft", "energy_above_hull_meV_per_atom": 22, "magnetic_order": "none"}, "notes_on_the_results": {"notes": ["At Au3, a coarser mesh of k-points changes the gradient by 6%.", "By Löwdin's projections in the DFT code, Au1's d orbitals hold 9.75 electrons, and dxy + dx²−y² − (dxz + dyz)/2 − dz² is +0.03, with z along the axis of Vzz; Au2's d orbitals hold 9.76 electrons, and dxy + dx²−y² − (dxz + dyz)/2 − dz² is +0.03, with z along the axis of Vzz; Au3's d orbitals hold 9.80 electrons, and dxy + dx²−y² − (dxz + dyz)/2 − dz² is 0.00, with z along the axis of Vzz. These counts move charge from anions to cations, so they compare only between sites with like neighbours, and to about 0.03 electron. A positive imbalance makes Vzz more positive, but uneven p orbitals, which aren't counted, often outweigh it.", "The gradient at Au1, Au2 and Au3 is less sure than the known error says. Those of linear gold(I) were 11 to 38% too small, and those of square-planar gold(III) up to 1.9 mm/s off, most of all where the measured one is near zero.", "At Ca and Zn, a coarser mesh of k-points may change the gradient by up to a quarter, or by 0.04 × 10²¹ V/m² where it is small."]}, "run_times": {"this_property": ["r²SCAN single point with electric field gradients (13 atoms, 864 k-points): 2.4 min on 4 vCPUs (Intel Xeon).", "r²SCAN single point with electric field gradients on a coarser k-mesh as a check (13 atoms, 384 k-points): 70 s on 4 vCPUs (Intel Xeon).", "r²SCAN single point (13 atoms, 384 k-points): 21 s on 16 vCPUs (AMD EPYC).", "Together these used 20 vCPU-minutes."]}}